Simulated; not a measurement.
{"formula": "Hf2Rh3Pt3", "space_group": "Pmmm", "property": "Bader charges", "method": {"name": "r²SCAN, with Bader's analysis of the density", "program": "our DFT code", "known_error": "In our tests on over 100 crystals, our DFT code's and VASP's mean charges of an element differed by 0.01 e in the median, and by about 0.3 e at most, in perchlorates, where our DFT code's match a calculation with all the electrons."}, "notes": ["Sites are numbered by element in the order of the structure's list, and are given only where an element's atoms differ by 0.05 e or more.", "A Bader charge is not an oxidation state: in a salt it's usually smaller, and in an alloy it also counts how the atoms share the space.", "Our own script averages the atoms' charges, and gives any maximum of the density on a bond between two like atoms of a non-metal or metalloid to those atoms.", "Electrons between the atoms, as in an electride, count as an atom's unless the density has a maximum there.", "The values leave out spin–orbit coupling."], "structure": {"cell": {"a": 3.956, "b": 4.001, "c": 7.82}, "sites": [["Hf", "2q", 0, 0, 0.2452], ["Rh", "1b", 0.5, 0, 0], ["Rh", "1d", 0.5, 0, 0.5], ["Rh", "1e", 0, 0.5, 0], ["Pt", "1g", 0, 0.5, 0.5], ["Pt", "2t", 0.5, 0.5, 0.2484]], "relaxed_in": "r²SCAN", "starting_structure": "a calculated one from the Alexandria database"}, "values": {"mean_charges_e": {"Hf": 1.89, "Rh": -0.44, "Pt": -0.82}, "charges_of_unlike_sites_e": {"Rh1": -0.49, "Rh2": -0.35, "Rh3": -0.47, "Pt1": -0.77, "Pt2": -0.84}, "mean_basin_volumes_Å3": {"Hf": 11.5, "Rh": 15.7, "Pt": 17.9}}, "ground_state": {"method": "r²SCAN", "program": "our DFT code", "energy_above_hull_meV_per_atom": 0, "magnetic_order": "none"}, "run_times": {"this_property": ["Our DFT code, r²SCAN single point with Bader charges (8 atoms, 700 k-points): 42 s on 4 vCPUs (AMD EPYC)."]}}